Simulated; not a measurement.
{"fragment": "PF3", "formula": "PF3", "covered_by": "P*, 6 in the cell, or 6.0 a nm²", "face": "Rh(111)", "about": "Part of a network of reactions for the thermal atomic layer deposition of Rh on itself. The slab was cut from the crystal at rev-vdW-DF2's lattice (a = 3.811 Å), and is 6.6 Å thick, with its lowest 50% of atoms held. In rev-vdW-DF2's tests of this slab with Cl, CO and an adatom, a finer k-mesh than the energies' moved an energy of adsorption by up to 0.01 eV (0.6%), a wider cell (where the site was the same) by 0.04 eV (2.1%), and more held layers by 0.06 eV (3.0%), where the percentages are of those energies' mean size. The clean slab has no moment in rev-vdW-DF2, but r²SCAN+rVV10 has a magnetic state that is 3 meV an atom lower, which isn't used.", "method": "Plane-wave PAW DFT in our DFT code. rev-vdW-DF2 made the structures and vibrations, from starts that learned potentials proposed, and r²SCAN+rVV10, optB88-vdW and RPBE are single points on those structures. optB88-vdW is close kin to rev-vdW-DF2, so their agreement shows little. RPBE has no dispersion, so it binds large fragments too weakly, to the slab and to each other. A star marks what is adsorbed. Energies are electronic, with no zero-point energy unless they say so. PET-MAD ran with D3 dispersion. The slab is Rh64, with its lowest 32 atoms held, in a cell of 1.01 nm² by 22.5 Å, with a dipole correction. Its k-mesh is 2×2 shifted for structures and 3×3 shifted for energies, which are extrapolated from a Gaussian smearing of 0.2 eV. Each energy had a search for lower electronic states. rev-vdW-DF2's also tested for a magnet, and the other methods have spin only where it found one. In a bond or a structure the slab's atoms are marked (s) and the layer's (l), and z is from the slab's highest atom under the layer alone. Atoms count as bonded within 1.22 times the sum of their covalent radii plus 0.1 Å, and hollows of different stacking aren't told apart. Wavenumbers are with the slab held still, so by the reduced mass the stretch of a bond to one of its atoms is too low, by up to about half where that atom is much the lighter. The layer is held still too, so the stretch of a heavy atom's bond to one of its light atoms can be several times too low. The layer serves as the surface. Its atoms stay near their places in the lowest arrangement found in which all touch the slab, and none of the slab's moves by over about 1.8 Å. Each energy is taken against that layer alone. Whatever the equation names is added to the whole layer. Whether such a layer would form, or last at a process's temperature, isn't tested here.", "the_layer_alone_in_rev-vdW-DF2": {"copies_by_their_bonds": {"P to 3 Rh": 6}}, "known_errors": ["Against 9 binding energies of H, O and small molecules on Ru, Rh and Ir, derived from measurements, the mean absolute error was 0.33 eV (29% of the mean size) in rev-vdW-DF2, 0.49 (43%) in r²SCAN+rVV10, 0.33 (29%) in optB88-vdW and 0.29 (25%) in RPBE. In rev-vdW-DF2, all of them were too strong. RPBE's error is mostly that of NH₃ and two alkanes, which it binds too weakly or not at all. In rev-vdW-DF2, 7 differences between them of over 0.2 eV (0.61 on average) were 25% off, and 100% had the right sign. So rev-vdW-DF2 missed our pass mark (0.2 eV and 25%, with differences under 50% off and 85% right in sign). Trends between faces are barely tested. No measured case had a halogen, a precursor or a large ligand, or was on Mo or a compound.", "That check is of clean faces. Among spectators only two values were checked, water's binding among O on Ru and CO's barrier to burning among O on Rh (with 0.44 of a layer, against the measured 0.5), and the mean absolute error was 0.18 eV (20% of the mean size) in rev-vdW-DF2, 0.33 (37%) in r²SCAN+rVV10, 0.18 (21%) in optB88-vdW and 0.27 (30%) in RPBE. These are too few for a pass.", "A lower arrangement may exist. A fragment that is no step's reactant has seldom had such a start.", "Of 161 random states and tops on covered faces, a search twice as long from another seed found one lower by over 0.1 eV for 29 (18%), by 1.12 eV at most, and only a higher one for 25. It found one for 1 of the 2 that had none.", "In 14 random cases with no spin in the narrower cells, VASP's r²SCAN+rVV10 gave the saddles' heights over their two ends within 0.008 eV of this program's on average (1.0% of their mean size), and 0.04 eV at worst."], "search": "The learned potential PET-MAD relaxed 112 starts, and then 64 changes to the lowest. Another learned potential relaxed the lowest again, with more starts. DFT relaxed 4 of the proposed structures.", "reaction": "PF3(g) → PF3*", "its_energy_eV": {"covered": {"rev-vdW-DF2": -1.62, "r²SCAN+rVV10": -2.06, "optB88-vdW": -1.61, "RPBE": -0.72, "range": "1.34 eV, 89% of their mean size (0.45 eV without RPBE)", "signs": "agree"}, "clean": {"rev-vdW-DF2": -1.81, "r²SCAN+rVV10": -2.28, "optB88-vdW": -1.81, "RPBE": -1.2}}, "rise_from_the_clean_face_eV": {"rev-vdW-DF2": 0.19, "r²SCAN+rVV10": 0.22, "optB88-vdW": 0.2, "RPBE": 0.48, "range": "0.29 eV, 106% of their mean size (0.03 eV without RPBE)", "signs": "agree"}, "in_rev-vdW-DF2": {"bonded": "P to 1 Rh", "bonded_on_the_clean_face": "P to 1 Rh", "bonds_to_the_slab_Å": {"P2–Rh(s)": [2.17]}, "own_bonds_Å": {"F1–P2": 1.58, "P2–F3": 1.58, "P2–F4": 1.58}, "bader_charge_e": 0.04, "bader_charges_e": {"F1": -0.81, "P2": 2.45, "F3": -0.81, "F4": -0.81}, "work_function_eV": {"the_layer_alone": 5.28, "with_it": 5.35}, "wavenumbers_cm-1": "41 71 72 187 187 199 356 357 495 804 808 808", "structure_Å": "F1 0.00 0.00 2.98; P2 1.30 -0.40 2.17; F3 1.60 -1.73 2.98; F4 2.30 0.53 2.98; Rh(s) 1.31 -0.40 0.01"}, "run_times": ["a search for a fragment's layers with the learned potential PET-MAD (88 atoms): 3,416 s on 16 vCPUs (AMD EPYC).", "anneals by molecular dynamics, and relaxations with a learned potential, and not DFT (70 atoms): 91 s on one shared H100.", "relaxations with a learned potential, and not DFT, 2 runs (70 to 74 atoms): 1 to 13 s each on one shared H100.", "rev-vdW-DF2 relaxation of a slab in our DFT code, 9 runs (70 to 74 atoms): 37 to 312 s each on 16 vCPUs (AMD EPYC, Intel Xeon).", "rev-vdW-DF2 single point on a slab in our DFT code, with a search for lower electronic states, 3 runs (70 to 74 atoms): 17 to 226 s each on 16 vCPUs (AMD EPYC).", "a search for a fragment's poses with the learned potential PET-MAD (74 atoms): 513 s on 16 vCPUs (Intel Xeon).", "r²SCAN+rVV10 single point on a slab in our DFT code, with a search for lower electronic states, 2 runs (70 to 74 atoms): 108 to 126 s each on 16 vCPUs (AMD EPYC).", "optB88-vdW single point on a slab in our DFT code, with a search for lower electronic states, 2 runs (70 to 74 atoms): 39 to 42 s each on 16 vCPUs (AMD EPYC).", "RPBE single point on a slab in our DFT code, with a search for lower electronic states, 2 runs (70 to 74 atoms): 30 to 39 s each on 16 vCPUs (AMD EPYC).", "rev-vdW-DF2 force constants of an adsorbate by finite differences in our DFT code (74 atoms): 679 s on 16 vCPUs (Intel Xeon)."]}